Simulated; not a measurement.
{"formula": "BaAu3Al4", "space_group": "P4/mmm", "property": "optical response and colour of a metal", "method": {"name": "r²SCAN", "program": "dft", "known_error": "In our tests on 21 metals, its reflectance near 633 nm missed the measured one by 4 percentage points in the median, but by 19 to 28 in copper, TiN and AuAl₂, and in an earlier test by 38 in VN."}, "notes": ["The spectrum is that of independent particles, without local fields or spin–orbit coupling. The free electrons' damping isn't calculated, but taken as 0.1 eV. The transitions between bands are smeared by 0.1 eV, and their lifetimes, which would smooth peaks and dips, are left out.", "A reflectance is a flat surface's at normal incidence, and the colour is that of its mirror reflection in daylight. They and ε are means over polarisations. The film is free-standing and has that mean ε, and the sunlight is AM1.5G. The sphere is far smaller than the wavelength, and a value for a range is a mean over photon energy. The dip is the lowest clear local minimum from 390 to 750 nm, and its place is only rough.", "r²SCAN puts the filled d bands of Au too high, so any transitions from them begin too low, in a true metal by some tenths of an eV.", "The lowest plasmon is taken as the first energy at which ε₁ rises through zero with an ε₂ under 2, or under 5 if that zero is sharp. The strongest peak of energy loss can lie far higher. Over 8 eV ε₁ often grazes zero, so the plasmon can be many eV wide, and another zero could have counted. Its energy hasn't been tested against measurement."], "structure": {"cell": {"a": 4.378, "c": 8.808}, "sites": [["Ba", "1a", 0, 0, 0], ["Au", "1b", 0, 0, 0.5], ["Au", "2h", 0.5, 0.5, 0.1758], ["Al", "4i", 0, 0.5, 0.3357]], "relaxed_in": "r²SCAN", "starting_structure": "a guess, made by putting other elements into a known structure and scaling its cell"}, "values": {"unscreened_plasma_energy_of_free_electrons_eV": 5.66, "least_unscreened_plasma_energy_over_polarisations_eV": 3.92, "polarisation_of_plasmon_and_onset": "across c", "lowest_plasmon_eV": 12.6, "interband_onset_eV": null, "reflectance_percent": {"450 nm": 46, "550 nm": 49, "633 nm": 67, "650 nm": 69}, "permittivity_at_633_nm": {"ε1": -8.5, "ε2": 10}, "dip_in_reflectance": {"wavelength_nm": 480, "reflectance_percent": 38}, "interband_ε2": {"0.5 eV": 52, "0.75 eV": 43, "1 eV": 34, "1.25 eV": 23, "1.5 eV": 17, "2 eV": 9.4, "3 eV": 13, "5 eV": 5.3}, "plasmonic_quality_−ε1/ε2_at_633_nm": 0.82, "colour_CIELAB": {"L*": 77, "a*": 12, "b*": 7, "C*": 14}, "sunlight_absorbed_by_an_opaque_piece_percent": 33, "daylight_through_a_10_nm_film_percent": 43, "width_of_hyperbolic_range_eV": 0.0, "absorption_of_a_small_sphere_in_water_um2_per_um3": {"400 to 700 nm": 22, "700 to 1350 nm": 3.9}, "mean_interband_ε2_from_800_to_2500_nm": 32}, "ground_state": {"method": "r²SCAN", "program": "dft", "energy_above_hull_meV_per_atom": 23, "magnetic_order": "none"}, "notes_on_the_results": {"notes": ["The free electrons' plasma energy is 5.66 eV (6.4 across c and 3.9 along c). The plasmon is given for light polarised across c, where the crystal conducts best. That polarisation's ε₁ first rises through zero at 2.36 eV, but with an ε₂ of 7.8 that is too damped to count as a plasmon. The lowest zero that is sharp, or has little loss, is the plasmon at 12.60 eV.", "Up to 8 eV, the mean ε₂ of the transitions between bands has a local peak of 14 at 2.8 eV. For light polarised across c, the ε₂ of the transitions between bands is already over 1 at 0.3 eV, the lowest energy that is looked at, so no onset is given. A clear window, in which it stays under 1 just above the plasmon, is looked for only where the plasmon lies under 5 eV.", "At 633 nm, depending on the polarisation, it reflects 68% across c and 64% along c, a contrast of 3 points by the unrounded values.", "Between 0.5 and 5 eV, a small sphere of it in water absorbs with its most prominent peak at 2.16 eV, where its cross-section for each volume is 29 μm² per μm³ and ε is −3.2 + 6.6i for the polarisation that absorbs most. By 5 eV that cross-section has risen further, to 88. The sphere's plasmon needs ε₁ near −3.5 and a small ε₂.", "From 2.78 eV to 3.15 eV, ε₁ is negative for one polarisation and positive for another, and that is the widest of several such stretches. But to count as hyperbolic it has to be larger in size than ε₂ in both, and no such range is 0.05 eV wide. Within that stretch it comes nearest at 2.92 eV, where ε is −5.0 + 15i across c and 3.7 + 11i along c."]}, "run_times": {"this_property": ["r²SCAN single point with independent-particle optics (8 atoms, 384 k-points, 192-point k-mesh for the optics, 96 bands, k·p interpolation between the k-points): 47 s on 4 vCPUs (AMD EPYC)."]}}